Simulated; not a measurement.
{"fragment": "SiBrI", "formula": "SiBrI", "face": "NbSi₂(10-12)", "about": "Part of a network of reactions for the thermal atomic layer deposition of NbSi2 on itself. The slab was cut from the crystal at rev-vdW-DF2's lattice (a = 4.810, c = 6.607 Å), and is 7.6 Å thick, with its lowest 52% of atoms held and Si outermost. In rev-vdW-DF2 it had the lowest surface energy, by only 1 to 3%, of 24 endings of 6 low-index faces that aren't polar, each in its smallest cell, at chemical potentials midway between those of the film's equilibria with its two neighbouring solids. In rev-vdW-DF2's tests of this slab with Cl, CO and an adatom, a finer k-mesh than the energies' moved an energy of adsorption by up to 0.006 eV (0.5%), a wider cell (where the site was the same) by 0.01 eV (1.0%), and more held layers by 0.03 eV (2.5%), where the percentages are of those energies' mean size.", "method": "Plane-wave PAW DFT. rev-vdW-DF2 made the structures and vibrations, from starts that learned potentials proposed, and r²SCAN+rVV10, optB88-vdW and RPBE are single points on those structures. optB88-vdW is close kin to rev-vdW-DF2, so their agreement shows little, and RPBE has no dispersion, so it binds large fragments too weakly. A star marks what is adsorbed. Each fragment is alone in its cell on a clean face, where a film that grows is crowded and rough. Energies are electronic, with no zero-point energy unless they say so. The slab is Nb27Si60, with its lowest 45 atoms held, in a cell of 1.53 nm² by 25 Å, with a dipole correction. Its k-mesh is 2×2 shifted for structures and 3×3 shifted for energies, which are extrapolated from a Gaussian smearing of 0.2 eV. Each energy had a search for lower electronic states. rev-vdW-DF2's also tested for a magnet, and the other methods have spin only where it found one. Free molecules and solids were relaxed in rev-vdW-DF2 too, in cells and meshes of their own, and each method has one cutoff for them and the slab. Atoms count as bonded within 1.22 times the sum of their covalent radii plus 0.1 Å, and hollows of different stacking aren't told apart. Wavenumbers are with the slab held still, so by the reduced mass the stretch of a bond to one of its atoms is too low, by up to about half where that atom is much the lighter.", "search": "The learned potential PET-MAD relaxed 112 starts, which were made by docking it at random sites. It then tried 64 changes to the lowest. Another learned potential relaxed 144 more starts. DFT relaxed 5 of the proposed structures.", "known_errors": ["Against 9 binding energies of H, O and small molecules on Ru, Rh and Ir, derived from measurements, the mean absolute error was 0.33 eV (29% of the mean size) in rev-vdW-DF2, 0.49 (43%) in r²SCAN+rVV10, 0.33 (29%) in optB88-vdW and 0.29 (25%) in RPBE. In rev-vdW-DF2, all of them were too strong. RPBE's error is mostly that of NH₃ and two alkanes, which it binds too weakly or not at all. In rev-vdW-DF2, 7 differences between them of over 0.2 eV (0.61 on average) were 25% off, and 100% had the right sign. So rev-vdW-DF2 missed our pass mark (0.2 eV and 25%, with differences under 50% off and 85% right in sign). Trends between faces are barely tested. No measured case had a halogen, a precursor or a large ligand, or was on Mo or a compound.", "A random 75 early fragments were searched again, about three times as hard and from another seed. In rev-vdW-DF2 that found a state over 0.1 eV lower (3% of a mean formation energy) in 6 of them, by at most 0.8 eV. The larger ones among them had had about 50 to 65 starts on PET-MAD, where later ones have 112."], "first_starts_that_became_something_else_on_PET-MAD": {"SiBr* + I*": 30, "SiI* + Br*": 18, "Br* + I* + Si*": 11}, "formation_energy_eV": {"reaction": "HBr(g) + SiH4(g) + HI(g) → SiBrI* + 3 H2(g)", "rev-vdW-DF2": -2.43, "r²SCAN+rVV10": -2.42, "optB88-vdW": -2.37, "RPBE": -1.47, "range": "0.96 eV, 44% of their mean size (0.06 eV without RPBE)", "signs": "agree"}, "in_rev-vdW-DF2": {"bonded": "Si to 1 Nb and 1 Si; I to 1 Nb", "bonds_to_the_slab_Å": {"Si2–Si(s)": [2.41], "Si2–Nb(s)": [2.52], "I3–Nb(s)": [3.01]}, "own_bonds_Å": {"Br1–Si2": 2.26, "Si2–I3": 2.66}, "bader_charge_e": -0.31, "bader_charges_e": {"Br1": -0.62, "Si2": 0.67, "I3": -0.35}, "work_function_eV": {"clean": 4.98, "with_it": 4.88}, "d_band_centre_of_the_bonded_atoms_when_clean_eV": 0.62, "largest_move_of_a_slab_atom_Å": 0.17, "wavenumbers_cm-1": "27 31 36 70 79 118 175 226 440", "poses_and_their_eV_above_it_on_the_structures_mesh": [["Si to 1 Nb and 1 Si; I to 1 Nb", 0.0], ["Si to 1 Nb and 1 Si; I to 1 Nb", 0.09], ["Br to 1 Nb; Si to 1 Nb and 1 Si", 0.1], ["Si to 1 Nb and 1 Si", 0.18]], "structure_Å": "Br1 0.00 0.00 3.16; Si2 0.23 -1.24 1.29; I3 0.43 -3.73 2.20; Nb(s) -0.18 -1.10 -1.19; Si(s) 2.26 -1.61 0.04; Nb(s) 1.22 -4.03 -0.69"}, "doubts": ["Some of these results are doubtful; see the notes after them."], "notes_on_the_results": {"doubts": ["In DFT 1 of its 5 starts didn't stay whole, and the lowest of those became SiBr* + I*, so this minimum may be a high and short-lived one, whose energy is no guide to how strongly the face binds it."]}, "run_times": ["a search for a fragment's poses with the learned potential PET-MAD (90 atoms): 494 s on 16 vCPUs (Intel Xeon).", "relaxations with a learned potential, and not DFT (90 atoms): 17 s on one shared H100.", "rev-vdW-DF2 relaxation of a slab, 6 runs (87 to 90 atoms): 33 to 361 s each on 16 vCPUs (AMD EPYC, Intel Xeon).", "rev-vdW-DF2 single point on a slab, with a search for lower electronic states, 3 runs (87 to 90 atoms): 16 to 513 s each on 16 vCPUs (AMD EPYC, Intel Xeon).", "r²SCAN+rVV10 single point on a slab, with a search for lower electronic states, 2 runs (87 to 90 atoms): 89 to 183 s each on 16 vCPUs (AMD EPYC).", "optB88-vdW single point on a slab, with a search for lower electronic states, 2 runs (87 to 90 atoms): 39 to 48 s each on 16 vCPUs (AMD EPYC).", "RPBE single point on a slab, with a search for lower electronic states, 2 runs (87 to 90 atoms): 24 to 50 s each on 16 vCPUs (AMD EPYC, Intel Xeon).", "rev-vdW-DF2 force constants of an adsorbate by finite differences in the DFT code (90 atoms): 249 s on 16 vCPUs (AMD EPYC)."]}